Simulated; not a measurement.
{"formula": "TlHg2PdF8", "space_group": "P-1", "property": "magnetic ground state among collinear orders", "method": {"name": "r²SCAN", "program": "dft", "known_error": "On insulators without a U in our tests, it told rightly whether a magnet has a net moment or is an antiferromagnet in 124 of 135, missed measured ordered moments by 0.4 μB on average, and gave an order to 9 of 22 that really have none. Its competing phases and elements may have used any of our builds. Put on one zero, their energies agreed within 0.13 meV per atom in nine of ten, but about one magnetic run in fifty ended in another state."}, "notes": ["The moments are spins alone, and a site's is that within a sphere whose radius is about 0.4 of its atom's shortest bond.", "A label such as F3 counts that element's sites, in the structure's order.", "The values with spin–orbit coupling rest on a further run, with no atom moved and the spins started along c. All the others leave it out."], "caution": "Some of these results are doubtful; see the notes after them.", "values": {"magnetic_order": "antiferromagnetic", "kind_of_order_is_decided_in_this_method": true, "net_moment_μB_per_formula_unit": 0.0, "site_moments_μB": {"Pd": [0.62, -0.62], "F3": [0.09, -0.09]}, "with_spin_orbit": {"sizes_of_spin_moments_μB": {"Pd": 0.62}}, "without_it_on_the_same_k_points": {"sizes_of_spin_moments_μB": {"Pd": 0.62}}, "list_of_orders": [{"order": "the ground state's order (spins opposed in none of the Pd–Pd pairs at 4.68 Å, all at 5.43 Å and none at 7.68 Å)", "energy_meV_per_magnetic_atom": -0.9}, {"order": "spins opposed in none of the Pd–Pd pairs at 4.68 Å, all at 5.43 Å and all at 7.68 Å", "energy_meV_per_magnetic_atom": -0.9}, {"order": "spins opposed in all of the Pd–Pd pairs at 4.68 Å, none at 5.43 Å and all at 7.68 Å", "energy_meV_per_magnetic_atom": -0.5}, {"order": "spins opposed in all of the Pd–Pd pairs at 4.68 Å, none at 5.43 Å and none at 7.68 Å", "energy_meV_per_magnetic_atom": -0.5}, {"order": "parallel spins", "energy_meV_per_magnetic_atom": 0}]}, "structure": {"cell": {"a": 4.676, "b": 5.429, "c": 7.68, "alpha": 94.61, "beta": 88.06, "gamma": 94.68}, "sites": [["Tl", "1a", 0, 0, 0], ["Hg", "2i", 0.4652, 0.4843, 0.7373], ["Pd", "1b", 0, 0, 0.5], ["F", "2i", 0.0905, 0.7641, 0.3003], ["F", "2i", 0.0666, 0.7628, 0.6699], ["F", "2i", 0.41, 0.2373, 0.5189], ["F", "2i", 0.5121, 0.2693, 0.048]], "relaxed_in": "r²SCAN", "starting_structure": "a calculated one from the Alexandria database"}, "ground_state": {"method": "r²SCAN", "program": "dft", "energy_above_hull_meV_per_atom": 73}, "notes_on_the_results": {"notes": ["By their coarse meshes of k-points, the list's energies can be several meV off.", "The lowest orders that were compared lie within 1 meV per magnetic atom of each other, so in this method the crystal would order only below about 10 K, if at all, unless other pairs of spins couple more strongly.", "Spins are parallel out to 4.68 Å, and opposed in all of the Pd–Pd pairs at 5.43 Å and in all at 6.87 Å. The spins form alternating (010) layers, 5.4 Å apart.", "This is the lowest state found from 13 collinear starts. The list's distances and energies, per Pd, are from rougher runs with fewer k-points, on the structure relaxed from parallel spins. With the full k-points, and relaxed only where that promised a gain, this state lies 0.9 meV per Pd below parallel spins. Relaxing this order promised next to no gain, so its structure is the one to which the parallel start relaxed. The list leaves out further states, from 0.0 up.", "Without a U, the gap in r²SCAN of a compound with moments on an open d shell can be several times too narrow."]}}